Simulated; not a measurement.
{"formula": "GdPt2", "space_group": "Fd-3m", "property": "relaxed structure and ground state", "method": {"name": "LAK", "program": "VASP 6.6.1", "in_general": "The crystal is relaxed with density functional theory in VASP, a plane-wave PAW code, using LAK, a meta-GGA functional, with spin. DFT starts from a learned potential's guess (PET-MAD or PET-OMat) where that lies near the starting structure, and from the starting structure too where the guess goes far. A few collinear magnetic orders are tried wherever a moment survives, and the relaxation keeps the starting symmetry unless such an order lowers it. All this is at 0 K, for perfectly ordered crystals, without zero-point energy, spin–orbit coupling, a Hubbard U or long-range dispersion forces. VASP gives the energies, forces and stresses, and our own optimiser moves the atoms and the cell, with the stress corrected for the finite cutoff."}, "values": {"volume_Å3_per_atom": 19.63, "density_g_per_cm3": 15.44, "formation_energy_eV_per_atom": -1.069, "band_gap_eV": 0.0, "magnetic_order": "ferromagnetic", "net_spin_moment_μB_per_formula_unit": 7.22, "largest_atomic_spin_moment_μB": 7.14}, "structure": {"origin_choice": 2, "cell": {"a": 7.781}, "sites": [["Gd", "8a", 0.125, 0.125, 0.125], ["Pt", "16d", 0.5, 0.5, 0.5]], "relaxed_in": "LAK", "starting_structure": "a measured one from the Crystallography Open Database", "before_relaxation": {"space_group": "Fd-3m", "origin_choice": 2, "cell": {"a": 7.634}, "sites": [["Gd", "8a", 0.125, 0.125, 0.125], ["Pt", "16d", 0.5, 0.5, 0.5]]}}, "measured": ["Measured at an unlisted temperature: a = 7.634 Å (Journal of Physics F 6, 1125, 1976; COD 1522996). The relaxed volume is 5.9% larger."], "notes_on_the_results": {"notes": ["Relaxed GdPt₂: space group Fd-3m, 6 atoms in the primitive cell, 19.63 Å³ per atom, 15.44 g/cm³", "Neighbours: Gd has 12 Pt at 3.23 Å and 4 Gd at 3.37 Å. Pt has 6 Pt at 2.75 Å and 6 Gd at 3.23 Å [icosahedron].", "Formation energy: −1.069 eV per atom, from ferromagnetic hcp Gd (space group P6_3/mmc) and fcc Pt (space group Fm-3m, ferromagnetic in LAK, unlike the real metal).", "Magnetism: ferromagnetic, with a net moment of 7.22 μB per formula unit (μ₀M = 1.428 T). The moments within atomic spheres, whose radii are about 0.4 of each atom's shortest bond and so grow with it, are Gd 7.14, Pt −0.09 μB.", "This is the lowest state found from six collinear starts. On the structure relaxed from parallel spins, rougher runs with fewer k-points give the states these energies in meV per Gd, by the share of Gd–Gd pairs that are opposed: parallel, 0; 3/4 at 3.37 Å and half at 5.50 Å, +5.5; 1/4 at 3.37 Å and half at 5.50 Å, +8.1; half at 3.37 Å and 2/3 at 5.50 Å, +9.8; all at 3.37 Å and none at 5.50 Å, +18.7. With the full k-points, and relaxed only where that promised a gain, the best other state lies 7.8 meV per Gd higher. The list leaves out further states, from +13.4 up.", "Band gap (LAK): none, so it is a metal. The density of states at the Fermi level, averaged over about 0.1 eV, is 0.54 per eV per atom. Its spin polarisation is 19%, in favour of the majority spin."]}, "run_times": {"this_calculation": ["VASP, LAK single point, 8 runs (spin-polarised): from 91 s (6 atoms, 4×4×4 k-mesh, light settings) to 12 min (12 atoms, 108 k-points, light settings) on 4 vCPUs (AMD EPYC), summing to 46 min.", "VASP, LAK single point, 3 runs (spin-polarised): from 5.0 min (12 atoms, 108 k-points, light settings) to 38 min (24 atoms, 64 k-points, light settings) on 16 vCPUs (AMD EPYC), summing to 57 min.", "The learned potential PET-OMat, finite-difference Hessian to precondition DFT's relaxation (6 atoms): 9 s on 4 vCPUs (AMD EPYC).", "VASP, LAK relaxation (6 atoms, 6×6×6 k-mesh, spin-polarised, 4 steps): 8.3 min on 16 vCPUs (Intel Xeon).", "VASP, LAK single point with band energies (6 atoms, 8×8×8 k-mesh, bands at 45 k-points, spin-polarised): 4.1 min on 16 vCPUs (Intel Xeon).", "Together these used 22 vCPU-hours."]}}